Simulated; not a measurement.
{"formula": "BaIn3Bi3", "space_group": "R-3", "property": "relaxed structure and formation energy", "method": {"name": "r²SCAN+rVV10", "program": "our DFT code"}, "notes": ["The hull is built from a list of measured and predicted phases of these elements, in the same method. Most of those were relaxed by a learned potential and then loosely by DFT, which in a few left the potential's cell as it was.", "Without spin–orbit coupling, which lowers free atoms of Tl, Pb, Bi and Po, the cohesive energy is too high.", "The states at the Fermi level are averaged over about 0.1 eV.", "The formation energy is relative to bcc Ba, fcc In and rhombohedral Bi.", "Our list of phases has no other structure of this formula, so none was compared."], "structure": {"cell": {"a": 8.766, "c": 22.558}, "sites": [["Ba", "6c", 0, 0, 0.1674], ["In", "18f", 0.0075, 0.3717, 0.3798], ["Bi", "18f", 0.0052, 0.2982, 0.5812]], "relaxed_in": "r²SCAN+rVV10", "before_relaxation": {"source": "a calculated one from the Alexandria database", "space_group": "R-3", "cell": {"a": 8.898, "c": 22.967}, "sites": [["Ba", "6c", 0, 0, 0.1674], ["In", "18f", 0.0067, 0.3715, 0.3794], ["Bi", "18f", 0.0046, 0.2978, 0.5809]]}}, "values": {"formation_energy_eV_per_atom": -0.326, "energy_above_hull_meV_per_atom": 70, "cohesive_energy_eV_per_atom": 2.87, "band_gap_eV": 0.0, "states_at_fermi_level_per_eV_per_atom": 0.27, "unenhanced_sommerfeld_coefficient_mJ_per_K2_per_mol_of_atoms": 0.64, "density_g_per_cm3": 7.36, "volume_Å3_per_atom": 35.75, "magnetic_order": "none", "formation_energy_with_spin_orbit_eV_per_atom": -0.315, "band_gap_with_spin_orbit_eV": 0.0, "states_at_fermi_level_with_spin_orbit_per_eV_per_atom": null, "dimensions_of_bonding": 3, "is_polar": false, "nearest_neighbours_Å": {"In–Bi": 2.98, "Ba–Bi": 3.58}, "neighbours": {"Ba": "6 Bi (3 at 3.58 and 3 at 3.62 Å) and 6 In (3 at 3.84 and 3 at 3.93 Å)", "In": "4 Bi (1 at 2.98, 2 at 3.08 and 1 at 3.09 Å), 3 In (2 at 3.52 and 1 at 3.81 Å) and 2 Ba at 3.84 and 3.93 Å", "Bi": "4 In (1 at 2.98, 2 at 3.08 and 1 at 3.09 Å) and 2 Ba at 3.58 and 3.62 Å"}, "lowest_mixture_of_other_formulas": [{"formula": "BaIn2Bi2", "space_group": "P2_1/m", "share_of_atoms": 0.714, "formation_energy_eV_per_atom": -0.538, "structure_is_by_analogy": true}, {"formula": "InBi", "space_group": "F-43m", "share_of_atoms": 0.286, "formation_energy_eV_per_atom": -0.04, "structure_is_from": "the Materials Project"}], "energy_above_that_mixture_meV_per_atom": 70}, "notes_on_the_results": {"notes": ["DFT reaches this structure both by itself and after a learned potential has taken the relaxation's first steps. No distortion of lower symmetry was looked for, except any that an order of spins or orbitals brings, so the crystal may be unstable against one.", "The values with spin–orbit coupling rest on a further run, with no atom moved. All the others leave it out. In our tests on six compounds, our DFT code and VASP differed by 0.01 eV per atom on average in the coupling's effect on the formation energy. Its states at the Fermi level have no value with spin–orbit coupling, since the further runs, on their own k-points, don't agree well enough with the ground state.", "The InBi in the mixture lies 13 meV per atom below a measured form, which is in space group P4/nmm (COD 9008957).", "No moments survive from a start with parallel spins.", "Its electrons could fill whole bands, but these overlap the next by at least 0.74 eV."], "on_the_method": {"known_error": "On compounds with a large volume per atom in our tests, it missed measured formation enthalpies by 0.06 eV per atom and volumes by 1.7% on average. Its competing phases and elements may have used any of our builds. Put on one zero, their energies agreed within 0.13 meV per atom in nine of ten, but about one magnetic run in fifty ended in another state."}}, "run_times": {"relaxation_and_ground_state": ["The learned potential PET-MAD, first guess at the structure, which DFT may not use (14 atoms): 14 s on 4 vCPUs (Intel Xeon).", "Our DFT code, r²SCAN+rVV10 single point, 3 runs (14 atoms): from 17 s (25 k-points, spin-polarised) to 27 s (16 k-points, spin-polarised) on 4 vCPUs (Intel Xeon), summing to 62 s.", "Our DFT code, r²SCAN+rVV10 single point (14 atoms, 4×4×4 k-mesh, spin-polarised, light settings): 6 s on 16 vCPUs (AMD EPYC).", "Our DFT code, r²SCAN+rVV10 relaxation, 3 runs (14 atoms): from 6 s (3×3×3 k-mesh, 4 steps) to 24 s (98 k-points, 9 steps) on 16 vCPUs, summing to 47 s.", "Our DFT code, r²SCAN+rVV10 single point with band energies (14 atoms, 98 k-points, bands at 88 k-points): 30 s on 16 vCPUs (Intel Xeon).", "Our DFT code, r²SCAN+rVV10 single point with density of states (14 atoms, 50 k-points, 400-point k-mesh for the density of states): 11 s on 16 vCPUs (AMD EPYC).", "Our DFT code, r²SCAN+rVV10+SOC single point with density of states (14 atoms, 50 k-points, 400-point k-mesh for the density of states): 56 s on 16 vCPUs (Intel Xeon).", "Together these used 45 vCPU-minutes."]}}